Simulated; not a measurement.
{"formula": "Sr2Au7Sb", "space_group": "P-4m2", "property": "optical response and colour of a metal", "method": {"name": "r²SCAN", "program": "dft", "known_error": "In our tests on 21 metals, its reflectance near 633 nm missed the measured one by 4 percentage points in the median, but by 19 to 28 in copper, TiN and AuAl₂, and in an earlier test by 38 in VN."}, "notes": ["The spectrum is that of independent particles, without local fields or spin–orbit coupling. The free electrons' damping isn't calculated, but taken as 0.1 eV. The transitions between bands are smeared by 0.1 eV, and their lifetimes, which would smooth peaks and dips, are left out.", "A reflectance is a flat surface's at normal incidence, and the colour is that of its mirror reflection in daylight. They and ε are means over polarisations. The film is free-standing and has that mean ε, and the sunlight is AM1.5G. The sphere is far smaller than the wavelength, and a value for a range is a mean over photon energy.", "r²SCAN puts the filled d bands of Au too high, so any transitions from them begin too low, in a true metal by some tenths of an eV.", "The lowest plasmon is taken as the first energy at which ε₁ rises through zero with an ε₂ under 2, or under 5 if that zero is sharp."], "structure": {"cell": {"a": 4.289, "c": 12.65}, "sites": [["Sr", "2g", 0, 0.5, 0.2395], ["Au", "1a", 0, 0, 0], ["Au", "1b", 0.5, 0.5, 0], ["Au", "1c", 0.5, 0.5, 0.5], ["Au", "2g", 0, 0.5, 0.6495], ["Au", "2g", 0, 0.5, 0.8584], ["Sb", "1d", 0, 0, 0.5]], "relaxed_in": "r²SCAN", "starting_structure": "a calculated one from the Alexandria database"}, "values": {"unscreened_plasma_energy_of_free_electrons_eV": 4.33, "least_unscreened_plasma_energy_over_polarisations_eV": 3.1, "polarisation_of_plasmon_and_onset": "across c", "lowest_plasmon_eV": null, "interband_onset_eV": null, "reflectance_percent": {"450 nm": 46, "550 nm": 53, "633 nm": 62, "650 nm": 62}, "permittivity_at_633_nm": {"ε1": -7.6, "ε2": 15}, "interband_ε2": {"0.5 eV": 47, "0.75 eV": 45, "1 eV": 36, "1.25 eV": 23, "1.5 eV": 18, "2 eV": 14, "3 eV": 7.3, "5 eV": 5.7}, "plasmonic_quality_−ε1/ε2_at_633_nm": 0.52, "colour_CIELAB": {"L*": 79, "a*": 4, "b*": 9, "C*": 10}, "sunlight_absorbed_by_an_opaque_piece_percent": 38, "daylight_through_a_10_nm_film_percent": 37, "width_of_hyperbolic_range_eV": 0.0, "absorption_of_a_small_sphere_in_water_um2_per_um3": {"400 to 700 nm": 26, "700 to 1350 nm": 5.8}, "mean_interband_ε2_from_800_to_2500_nm": 33}, "ground_state": {"method": "r²SCAN", "program": "dft", "energy_above_hull_meV_per_atom": 88, "magnetic_order": "none"}, "notes_on_the_results": {"notes": ["The free electrons' plasma energy is 4.33 eV (4.8 across c and 3.1 along c). The plasmon is given for light polarised across c, where the crystal conducts best. That polarisation's ε₁ first rises through zero at 2.92 eV, but with an ε₂ of 8.3 that is too damped to count as a plasmon. That polarisation has no plasmon up to 23 eV.", "For light polarised across c, the ε₂ of the transitions between bands is already over 1 at 0.3 eV, the lowest energy that is looked at, so no onset is given.", "The absorption of a small sphere of it in water has no strong, clear peak between 0.5 and 5 eV, but rises to 72 μm² per μm³ by 5 eV. The sphere's plasmon needs ε₁ near −3.5 and a small ε₂.", "From 3.32 eV to 4.45 eV, ε₁ is negative for one polarisation and positive for another, and that is the widest of several such stretches. But to count as hyperbolic it has to be larger in size than ε₂ in both, and no such range is 0.05 eV wide. Within that stretch it comes nearest at 3.71 eV, where ε is −1.4 + 7.0i across c and 1.3 + 6.4i along c."]}, "run_times": {"this_property": ["r²SCAN single point with independent-particle optics (10 atoms, 256 k-points, 128-point k-mesh for the optics, 163 bands, k·p interpolation between the k-points): 2.5 min on 4 vCPUs (Intel Xeon)."]}}